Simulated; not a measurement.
{"formula": "Sr4Bi2O9", "space_group": "P2_1/c", "property": "point defect", "of": {"defect": "N on O's site", "site": ["O", "4e", 0.2256, 0.5388, 0.4666]}, "method": {"name": "r²SCAN supercell at one k-point, searched from several starting structures in PBEsol, corrected for its size, and set against HSE06's band edges", "program": "VASP 6.6.1, with our DFT code for the band edges and the permittivity, and pydefect 0.10.1 for the correction", "known_error": "Twenty-four acceptors' levels were 0.26 eV from measured ones on average, and mostly too deep; formation energies were 0.5 eV off for Schottky and Frenkel pairs, nearly all in halides, and a like calculation of neutral oxygen vacancies was 0.8 eV off."}, "notes": ["The remaining notes are on the crystal's structure and ground state.", "The gap in r²SCAN is typically 20 to 30% too narrow, by our tests."], "caution": "Some of these results are doubtful; see the notes after them.", "structure": {"cell": {"a": 8.45, "b": 6.124, "c": 19.716, "beta": 114.96}, "sites": [["Sr", "4e", 0.0718, 0.0525, 0.8293], ["Sr", "4e", 0.1592, 0.001, 0.6673], ["Sr", "4e", 0.2499, 0.5528, 0.0097], ["Sr", "4e", 0.4177, 0.0477, 0.1667], ["Bi", "2a", 0, 0, 0], ["Bi", "2b", 0.5, 0, 0], ["Bi", "4e", 0.3303, 0.5069, 0.8376], ["O", "4e", 0.0912, 0.2107, 0.5548], ["O", "4e", 0.143, 0.6637, 0.5986], ["O", "4e", 0.1518, 0.0513, 0.3792], ["O", "4e", 0.194, 0.1896, 0.2462], ["O", "4e", 0.2166, 0.7133, 0.2788], ["O", "4e", 0.2256, 0.5388, 0.4666], ["O", "4e", 0.4623, 0.0336, 0.6907], ["O", "4e", 0.4697, 0.2046, 0.9065], ["O", "4e", 0.4967, 0.7176, 0.9353]], "relaxed_in": "r²SCAN", "starting_structure": "a guess, made by putting other elements into another crystal's structure, and relaxing or resizing it with learned potentials"}, "values": {"host_band_gap_eV": 2.36, "stable_charges": [3, 2, -1], "transition_levels": [{"charges": "+3/+2", "above_valence_band_eV": 0.98, "below_conduction_band_eV": 1.38}, {"charges": "+2/-1", "above_valence_band_eV": 2.19, "below_conduction_band_eV": 0.17}], "formation_energy_with_fermi_level_at_valence_band_top_eV": {"+3": -0.83, "+2": 0.14, "+1": 2.45, "0": 4.77, "-1": 6.7}, "formation_energy_with_fermi_level_in_mid_gap_eV": 2.5, "growth_for_these_energies": {"chemical_potentials_from_elements_at_0_K_eV": {"N": -1.03, "O": -0.94}, "in_equilibrium_with": ["N₂ gas at 1000 K and 1 bar", "solid Sr₆Bi₂O₁₁ (structure by analogy)", "solid Sr₂Bi₂O₅ from the Materials Project"]}, "unpaired_electrons": {"+3": 0, "+2": 1, "-1": 0}, "capture_of_a_carrier": {"charge_before": -1, "captures": "hole", "zero_phonon_line_eV": 1.94, "relaxation_energy_eV": 0.89, "mean_phonon_energy_meV": 40, "huang_rhys_factor": 22.1, "classical_barrier_to_nonradiative_capture_eV": 0.31, "emission_peak_if_radiative_eV": 1.04, "emission_width_at_300_K_eV": 0.55}}, "ground_state": {"method": "r²SCAN", "program": "our DFT code", "energy_above_hull_meV_per_atom": 0, "magnetic_order": "none"}, "notes_on_the_results": {"notes": ["Charges from +3 to −1 were calculated, in a supercell of 120 atoms whose images lie 10.4 Å apart. There, at one mean-value k-point, away from Γ, VASP relaxed 21 defect structures with PBEsol, and then, with r²SCAN, the best at each charge that the defect held. A relaxation stops, often at its first step in the second functional, once it is predicted to gain under 4 meV more in the first or 8 meV in the second, and that gain is counted. One that runs out of steps may have up to 50 meV left. The size correction (after Kumagai and Oba) uses a static permittivity of 16 to 25 by axis. Of three sites it is on the one that is lowest at a charge of −1, by 0.37 and 0.58 eV in PBEsol. Its other charges were started only there, and on another site its levels may differ. Of the nine sites that O has, only three were calculated.", "Aligned by the mean electrostatic potential, HSE06's valence-band top lies 0.78 eV below r²SCAN's, and its conduction-band bottom 0.15 eV above r²SCAN's, whose gap is 1.43 eV with the supercell's settings. These values leave out spin–orbit coupling, which widens the ground state's gap by 0.03 eV. Unless it is said below, a deep level stays put while those edges move, so its depth changes by that edge's shift.", "The level (+2/−1) takes more than one electron at once (negative U), and there the charge +1 lies 0.12 eV higher and 0 lies 0.25 eV higher.", "At a charge of −1, it has 2 Bi at 2.12 to 2.20 Å and 2 Sr at 2.53 to 2.60 Å, where O had 2 Bi at 2.14 to 2.28 Å and 2 Sr at 2.52 to 2.62 Å. At a charge of +2, with one unpaired electron and 65% of the atoms' spin on two O, it has 2 O at 1.25 to 1.29 Å and 1 Sr at 2.71 Å, where O had 2 Bi at 2.14 to 2.28 Å and 2 Sr at 2.52 to 2.62 Å (of which 1 Sr is now 4.79 Å away and 2 Bi are now 2.99 to 3.04 Å away), and lies 2.1 Å off the site, and one O atom has moved 1.1 Å off its site. At a charge of +3, it has 2 O at 1.29 Å and 1 Sr at 2.64 Å, where O had 2 Bi at 2.14 to 2.28 Å and 2 Sr at 2.52 to 2.62 Å (of which 1 Sr is now 3.99 Å away and 2 Bi are now 2.61 to 2.95 Å away), and lies 1.2 Å off the site, and one O atom has moved 1.6 Å towards the defect's site.", "By these energies the crystal can't form from O₂ at 1000 K and 1 bar (−1.10 eV for O), so the growth that needs the least of that gas is taken, whether or not it is the best.", "At a charge of −1 the defect can capture a hole from the valence-band top, which frees 1.94 eV. The atoms then move, by 3.8 amu^½ Å in mass-weighted distance, and give 0.89 eV to phonons, so the emission peaks at 1.04 eV. Of that relaxation, 0.24 eV is the correction for the cell's size, mostly for the ions' polarisation beyond it. The motion and its forces are only those within the cell. By the forces that set off that motion, the phonons' mean energy is 40 meV, and so the Huang–Rhys factor is 22. That makes the band 0.45 eV wide at half its height in the cold, and 0.55 eV at 300 K. The two states' parabolas cross 0.31 eV up, which is the classical barrier to capture without light. Any error in HSE06's gap passes into these energies. This capture is at the level (0/−1), 1.94 eV above the valence-band top and 0.42 eV below the conduction-band bottom. That isn't among the levels above, since the state at a charge of 0 misses being stable by 0.25 eV where it comes nearest. In that state, with one unpaired electron and 80% of the atoms' spin on one N, it has 2 Bi at 2.21 to 2.33 Å and 2 Sr at 2.58 to 2.81 Å, where O had 2 Bi at 2.14 to 2.28 Å and 2 Sr at 2.52 to 2.62 Å. Stiff modes rule the phonons' mean energy, so the Huang–Rhys factor is a lower bound. The hole is taken from its band's edge, though by this method it first traps itself in this crystal, by at least 0.60 eV, which would lower the zero-phonon line by as much. In our tests in GaN, this method's emission peaks were 0.15 to 0.9 eV too low.", "With the Fermi level less than 0.28 eV above the valence-band top its energy is below zero, so it would form until it had pushed the Fermi level back.", "At a charge of +2 it has moved so far that it is really an interstitial beside a vacancy. Only the nearest neighbours are listed, so longer bonds may be left out."]}, "run_times": {"this_property": ["Our DFT code, r²SCAN single point (60 atoms, 12 k-points): 12 s on 16 vCPUs (Intel Xeon).", "Our DFT code, HSE06 single point with band energies (60 atoms, 8 k-points, bands at 3 k-points): 4.8 min on 32 vCPUs (Intel Xeon).", "Our DFT code, r²SCAN single point with band energies (60 atoms, 30 k-points, bands at 4 k-points): 33 s on 16 vCPUs (Intel Xeon).", "Our DFT code, r²SCAN DFPT Γ-point phonons, permittivity and Born charges with their ground state (60 atoms, 24 k-points, further k-points of its own for the field's response): 22 min on 16 vCPUs (Intel Xeon).", "pydefect, finite-size charge corrections, 24 runs: 2 to 4 s each on 4 vCPUs, summing to 67 s.", "Its runs, timed or not, include those on the perfect crystal, and any on an element, but not those behind its hull of competing phases."]}}